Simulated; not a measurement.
{"formula": "CsTi5Se8", "space_group": "C2/m", "property": "orbital make-up of the electronic states", "method": {"name": "r²SCAN, with Löwdin's projections of the states", "program": "our DFT code", "known_error": "In our tests on 61 crystals, our DFT code and VASP agreed within 0.05 eV on a centre and 1 point on a share nine times in ten, but another choice of orbitals often changes a share by 10 to 60% of itself, and typically moves a centre by 0.1 eV, or by 0.3 for an early metal's d and 0.7 for a metal's p."}, "notes": ["Our DFT code projects the states on free atoms' orbitals, made orthogonal by Löwdin's method, and our own script averages over energy, so counts and shares are approximate.", "A shell's centre is the mean energy of the middle 80% of its filled states, over all its element's atoms, and its marks are the means around their 10% and 90% points. Its count includes its share of the bonds, so a formally empty shell has one too.", "Energies are from the Fermi level, and states are counted down to −17 eV. A shell may have gaps between its marks, so its centre is a mean and needn't be a level. Weight in a distant band can pull a mark far out, and the centre too.", "Densities of states are of both spins, and are converged to about 5%, except beside narrow peaks and in dips. Those at the Fermi level are averaged over about 0.1 eV, so beside a steep edge they take in its tail.", "The empty d shell of Cs isn't projected on, though those of Ca, Sr and Ba are. So the other atoms' figures take in part of that weight, and can read up to about a fifth higher than they would beside one of those three.", "The rest of the states lies in shells that aren't named, such as most elements' outer s, or in no orbital, as between the atoms. Most metals' empty p shells aren't projected on, so their neighbours' counts and shares take in part of that weight.", "These states are calculated without spin–orbit coupling, which would split Cs 5p and Se 4p.", "The remaining notes are on the crystal's structure and ground state.", "Without a U, r²SCAN can turn an insulating sulfide or selenide with moments into a metal, as r²SCAN did GaV₄S₈ in our tests, though most such metals had no gap in HSE06 either.", "r²SCAN can give a metal moments that are too large, or that the real one lacks, and can choose the wrong order."], "caution": "The crystal's structure or ground state is in some doubt; see the notes after the results.", "values": {"filled_shells": {"Cs 5p": {"electrons_per_atom": 6.0, "centre_eV": -9.38, "lower_mark_eV": -10.1, "upper_mark_eV": -8.7}, "Ti 3d": {"electrons_per_atom": 2.7, "centre_eV": -2.55, "lower_mark_eV": -6.6, "upper_mark_eV": -0.2}, "Se 4p": {"electrons_per_atom": 4.7, "centre_eV": -3.62, "lower_mark_eV": -5.3, "upper_mark_eV": -2.1}}, "states_at_the_fermi_level_per_eV_per_atom": 0.4, "mean_states_per_eV_per_atom_in_ranges_from_the_fermi_level": {"−1.5 to 0 eV": 0.28, "−0.3 to 0 eV": 0.58, "0 to 0.3 eV": 0.33, "0 to 1.5 eV": 0.85}, "shares_at_the_fermi_level_percent": {"Ti 3d": 88, "Se 4p": 9, "the rest": 3}, "states_at_the_fermi_level_per_eV_per_atom_of_its_element": {"Ti 3d": 0.97, "Se 4p": 0.064}}, "structure": {"cell": {"a": 19.173, "b": 3.677, "c": 9.28, "beta": 104.27}, "sites": [["Cs", "2a", 0, 0, 0], ["Ti", "2d", 0, 0.5, 0.5], ["Ti", "4i", 0.1563, 0, 0.4971], ["Ti", "4i", 0.2086, 0, 0.8503], ["Se", "4i", 0.0736, 0, 0.6692], ["Se", "4i", 0.2592, 0, 0.3379], ["Se", "4i", 0.336, 0, 0.0045], ["Se", "4i", 0.4104, 0, 0.6707]], "relaxed_in": "r²SCAN", "starting_structure": "a calculated one from the Materials Project"}, "ground_state": {"method": "r²SCAN", "program": "our DFT code", "energy_above_hull_meV_per_atom": 0, "magnetic_order": "antiferromagnetic", "kind_of_order_is_decided_in_this_method": false}, "notes_on_the_results": {"notes": ["Within 1.5 eV of the Fermi level the density of states, per eV and atom and averaged over about 0.1 eV, is highest (1.26) at +1.10 eV. Within 1.5 eV of the Fermi level it is lowest (0.016) at −0.95 eV.", "The remaining notes are on the crystal's structure and ground state.", "The magnetic order is undecided, since the lowest states are too close to rank with confidence."]}, "run_times": {"this_property": ["Our DFT code, r²SCAN single point with density of states (28 atoms, 10×10×10 k-mesh, 18×18×18 k-mesh for the density of states, spin-polarised): 24 min on 32 vCPUs (AMD EPYC)."]}}